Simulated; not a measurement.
{"formula": "EuGa2Br8", "space_group": "C2/m", "property": "electric field gradients and quadrupole couplings", "method": {"name": "r²SCAN+rVV10", "program": "dft", "known_error": "In our tests on 74 crystals, none a known magnet or with a U, 83 quadrupole couplings lay typically 10% from the measured ones, but small ones can be far off, and in four salts with nearly degenerate d orbitals Fe's Mössbauer splittings were mostly 1.6 to 3 times too large."}, "notes": ["The gradients are for atoms at rest. Vzz is the tensor's principal value of largest size. A coupling is the size of eQVzz/h, for the isotope's tabulated quadrupole moment Q (Stone, IAEA, INDC(NDS)-0833, 2021). A site's number counts its element's sites in the structure's order.", "Spin–orbit coupling is left out, which can move the gradients at and beside Eu. In our tests it moved some heavy elements' by next to nothing, and Bi's in Bi₂Se₃ by over half.", "We haven't compared a gradient at Eu with measurement, so the known error doesn't cover it.", "The gradients are those of the magnetic state, whose order, uneven filling of the orbitals or slight distortion can give a site a gradient or an asymmetry that the structure's symmetry forbids. Where it makes a site's atoms differ, the largest is given. An NQR line leaves out the hyperfine field of that order, which would split it.", "The remaining notes are on the crystal's structure and ground state.", "r²SCAN can make the volume of a compound of divalent Eu 5% too small.", "r²SCAN puts europium's filled 4f states too high, so the real gap may be much wider than r²SCAN's.", "r²SCAN+rVV10 can choose the wrong magnetic order, or give one to a crystal that really has none."], "caution": "Some of these results are doubtful; see the notes after them.", "values": {"sites": {"Eu": {"Vzz_1e21_V_per_m2": 7.77, "asymmetry": 0.94, "isotope": "151Eu", "quadrupole_coupling_size_MHz": 170, "highest_NQR_line_MHz": 45.3}, "Ga": {"Vzz_1e21_V_per_m2": -3.68, "asymmetry": 0.21, "isotope": "69Ga", "quadrupole_coupling_size_MHz": 15.2, "highest_NQR_line_MHz": 7.66}, "Br1": {"Vzz_1e21_V_per_m2": 36.3, "asymmetry": 0.08, "Vzz_axis": "towards a neighbouring Ga", "isotope": "79Br", "quadrupole_coupling_size_MHz": 271, "highest_NQR_line_MHz": 136}, "Br2": {"Vzz_1e21_V_per_m2": 44.3, "asymmetry": 0.09, "Vzz_axis": "towards a neighbouring Ga", "isotope": "79Br", "quadrupole_coupling_size_MHz": 330, "highest_NQR_line_MHz": 165}, "Br3": {"Vzz_1e21_V_per_m2": 35.2, "asymmetry": 0.29, "Vzz_axis": "towards a neighbouring Ga", "isotope": "79Br", "quadrupole_coupling_size_MHz": 263, "highest_NQR_line_MHz": 133}}}, "structure": {"cell": {"a": 13.364, "b": 8.057, "c": 7.052, "beta": 102.78}, "sites": [["Eu", "2a", 0, 0, 0], ["Ga", "4i", 0.1999, 0, 0.6737], ["Br", "4i", 0.1821, 0, 0.3325], ["Br", "4i", 0.3748, 0, 0.7937], ["Br", "8j", 0.1125, 0.2287, 0.768]], "relaxed_in": "r²SCAN+rVV10", "starting_structure": "a guess, made by putting other elements into another crystal's structure, and relaxing or resizing it with learned potentials"}, "ground_state": {"method": "r²SCAN+rVV10", "program": "dft", "energy_above_hull_meV_per_atom": 8, "magnetic_order": "ferromagnetic", "kind_of_order_is_decided_in_this_method": false}, "notes_on_the_results": {"notes": ["By Löwdin's projections, Br1's p orbital along the axis of Vzz holds 1.56 electrons, and the two across it 1.88 each on average; Br2's p orbital along the axis of Vzz holds 1.53 electrons, and the two across it 1.91 each on average; Br3's p orbital along the axis of Vzz holds 1.56 electrons, and the two across it 1.86 each on average. These counts move charge from anions to cations, so they compare only between sites with like neighbours, and to about 0.03 electron. In our tests such counts followed large changes of a gradient, but not always those of about 10%.", "Where the asymmetry is near 1, Vzz's sign and axis say little.", "The remaining notes are on the crystal's structure and ground state.", "The crystal's relaxation moved far from the starting structure.", "The magnetic order is undecided, since the lowest states are too close to rank with confidence. The spins lie 7.1 Å or more apart and hardly couple, so they would be paramagnetic at all but the lowest temperatures."]}, "run_times": {"this_property": ["r²SCAN+rVV10 single point with electric field gradients (11 atoms, 144 k-points, spin-polarised): 38 s on 16 vCPUs (Intel Xeon).", "r²SCAN+rVV10 single point (11 atoms, 144 k-points, spin-polarised): 74 s on 16 vCPUs (Intel Xeon).", "Together these used 30 vCPU-minutes."]}}